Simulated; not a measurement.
{"molecule": "Co(CO)2(NO)(N2)", "what": "The cross section and rate for the ionisation of dicarbonyl(dinitrogen)(nitrosyl)cobalt by electrons, with its polarisability, in the gas", "formula": "C2CoN3O3", "ligands": {"CO": "carbonyl", "NO": "nitrosyl", "N2": "dinitrogen"}, "about": "Each species is calculated as one molecule in vacuum, in its lowest form found. Molecules are chosen to fill series, and some have never been made.", "series": ["The ions of Co(CO)2(NO)L (L neutral), in the gas"], "method": {"structure": "The lowest form found of the neutral, a singlet, from starts that the learned potential OrbMol-v2 proposed. It was relaxed in ωB97X-D3(BJ), in PySCF.", "cross_section": "The binary-encounter-Bethe (BEB) model of Kim and Rudd (Phys. Rev. A 50, 3954), a formula with no fitted constant, on the binding and kinetic energies of Hartree–Fock orbitals from PySCF 2.15.1. Those are in def2-TZVP. The level with the largest share (38%) of the orbital that ωB97X-D3(BJ)'s ion lacks is moved to ωB97M-V's vertical ionisation energy, as is any that lies above that, and the others keep Hartree–Fock's energies, which are often too deep. The rates depend strongly on those levels, so they're rougher than the peak. It's the total over all the ions that a collision gives, but leaves out excitation followed by autoionisation. Orbitals of like energies are listed together. Atoms beyond Ne have that basis uncontracted, and SBKJC core potentials, after Huo and Kim (Chem. Phys. Lett. 319, 576). Ionisation from those cores is left out.", "on_G₀W₀'s_levels": "The same sum, on ωB97X-D3(BJ)'s orbitals in that basis, with their binding energies from PySCF's G₀W₀ (density-fitted, by analytic continuation), and with no level moved. Each estimates a band of the photoelectron spectrum, without spin–orbit coupling, though beyond about 20 eV a real band often breaks up into satellites. Levels that DFT puts deeper than 40 eV only keep DFT's energies, and are marked so. A level's make-up is Löwdin's, in the free atoms' orbitals. Each spin has levels of its own, which only roughly stand for the ion's multiplets.", "dipole_and_polarisability": "ωB97M-V without its VV10 term, in PySCF, with all electrons in x2c-TZVPPall and diffuse functions. The polarisability is the electronic part alone, from the dipole in small static fields."}, "checks_against_measurements": ["On 1 measured peak cross section of a transition metal's compound, BEB on Hartree–Fock's levels is off by 0.30 Å² (2.0%), but that is too few to judge. BEB on G₀W₀'s levels is off by 9.7%.", "The rates, and the cross sections away from the peak, aren't checked.", "On 23 measured first photoelectron bands of transition metals' compounds (mostly closed shells), G₀W₀ is off by a mean of 0.25 eV (2.6%) and at most 0.7 eV, which passes the limit of 5% that was set beforehand. Their deeper levels aren't checked.", "On 16 measured polarisabilities (of hydrides, halides, three metallocenes and OsO4), ωB97M-V is off by a mean of 0.31 Å³ (3.6%), which passes the limit of 6% that was set beforehand, as do its trends. It had no case like this one, so this counts as unchecked."], "doubts": ["Some of these results are doubtful; see the notes after them."], "vertical_ionisation_energy_eV": {"ωB97M-V": 7.85, "PBE0-D3(BJ)": 8.07, "r²SCAN-D4": 8.39, "B2GP-PLYP-D3(BJ)": 7.73}, "Hartree–Fock_orbitals_[binding_eV,kinetic_eV,electrons]": [[8.0, 76.1, 1], [9.1, 66.8, 2], [12.9, 128.2, 1, "moved to the ionisation energy"], [13.4, 107.6, 1], [13.8, 174.0, 1], [13.9, 145.9, 1], [14.0, 128.7, 1], [15.0, 139.3, 1], [15.1, 179.8, 1], [15.6, 125.2, 1], [16.5, 148.8, 1], [17.3, 55.9, 2], [17.7, 62.8, 1], [17.8, 56.5, 3], [18.0, 70.8, 2], [18.6, 51.1, 2], [18.6, 55.1, 6], [18.9, 58.4, 1], [19.2, 111.0, 2], [19.4, 85.0, 1], [19.7, 54.7, 1], [19.7, 69.9, 1], [22.3, 71.8, 3], [22.6, 67.9, 1], [23.8, 65.0, 2], [24.7, 70.9, 2], [40.5, 75.0, 2], [41.6, 75.3, 6], [78.6, 114.1, 1], [81.6, 114.9, 4], [84.4, 115.5, 1], [124.8, 60.5, 2], [309.8, 436.1, 4], [427.3, 602.0, 6], [561.7, 794.4, 6]], "BEB_cross_section_Å²": {"8 eV": 0.00671, "10 eV": 0.297, "12 eV": 0.7, "15 eV": 1.28, "20 eV": 2.68, "30 eV": 6.47, "50 eV": 10.6, "70 eV": 12.3, "100 eV": 13.0, "200 eV": 11.7, "500 eV": 7.7, "1000 eV": 4.91}, "its_peak": {"eV": 106, "Å²": 13.0}, "BEB_rate_coefficient_for_Maxwellian_electrons_m³_per_s": {"kT = 2 eV": {"with_the_methods'_highest_and_lowest_ionisation_energies": [2.9e-16, 3.6e-16]}, "kT = 3 eV": {"with_the_methods'_highest_and_lowest_ionisation_energies": [1.9e-15]}, "kT = 5 eV": {"with_the_methods'_highest_and_lowest_ionisation_energies": [1.1e-14]}, "kT = 10 eV": {"with_the_methods'_highest_and_lowest_ionisation_energies": [6.5e-14]}}, "on_G₀W₀'s_levels": {"G₀W₀_levels_[binding_eV,kinetic_eV,electrons,make-up]": [[8.1, 91.4, 2, "34% N 2p, 32% O 2p"], [8.2, 152.4, 1, "67% Co 3d"], [8.9, 160.8, 3, "70% Co 3d"], [9.1, 161.9, 1, "66% Co 3d"], [9.2, 184.3, 1, "75% Co 3d"], [9.9, 187.9, 2, "84% Co 3d"], [14.8, 56.2, 2, "50% O 2p, 40% N 2p"], [15.0, 62.5, 1, "37% C 2s, 26% C 2p"], [15.1, 89.8, 1, "31% Co 3d, 22% C 2s"], [15.7, 59.3, 1, "21% N 2p, 20% O 2p"], [15.8, 70.2, 1, "36% O 2p"], [16.3, 56.5, 9, "60% O 2p, 23% C 2p"], [16.5, 54.5, 1, "49% N 2p, 44% O 2p"], [16.5, 61.2, 2, "37% N 2p"], [17.0, 53.7, 3, "64% N 2p"], [17.1, 69.1, 1, "42% O 2p, 23% N 2p"], [17.3, 47.8, 2, "90% N 2p"], [19.3, 70.9, 4, "49% O 2p"], [20.2, 62.9, 2, "43% N 2s, 38% N 2p"], [20.7, 70.4, 1, "36% N 2s"], [22.2, 74.3, 1, "39% N 2s, 21% O 2s"], [35.2, 77.8, 5, "51% O 2s"], [35.4, 72.8, 2, "54% N 2s, 23% N 2p"], [35.8, 77.3, 1, "49% O 2s, 26% N 2s"], [67.9, 113.8, 3, "99% Co 3p", "DFT's"], [70.2, 114.9, 3, "99% Co 3p", "DFT's"], [106.0, 60.0, 1, "97% Co 3s", "DFT's"], [108.2, 60.3, 1, "97% Co 3s", "DFT's"], [283.3, 435.4, 4, "99% C 1s", "DFT's"], [395.7, 601.3, 6, "100% N 1s", "DFT's"], [525.4, 793.7, 6, "100% O 1s", "DFT's"]], "BEB_cross_section_Å²": {"10 eV": 0.379, "12 eV": 0.968, "15 eV": 1.76, "20 eV": 4.12, "30 eV": 8.87, "50 eV": 13.6, "70 eV": 15.4, "100 eV": 16.1, "200 eV": 14.3, "500 eV": 9.32, "1000 eV": 5.92}, "its_peak": {"eV": 100, "Å²": 16.1}, "BEB_rate_coefficient_for_Maxwellian_electrons_m³_per_s": {"kT = 2 eV": 4.7e-16, "kT = 3 eV": 3e-15, "kT = 5 eV": 1.7e-14, "kT = 10 eV": 9.1e-14}, "agreement": "Its first level, at 8.04 eV, is 2% above ωB97M-V's vertical ionisation energy. Its peak is 24% above that on Hartree–Fock's levels, and its rate at kT = 3 eV is 41% above theirs."}, "in_ωB97M-V": {"dipole_moment_D": 2.27, "mean_polarisability_Å³": 13.6}, "atoms_in_ωB97X-D3(BJ)_Å": "Co 0.000 0.000 0.000; C 1.738 -0.020 -0.630; O 2.806 0.056 -1.002; C -0.997 0.224 -1.540; O -1.603 0.453 -2.470; N -0.343 1.041 1.302; O -0.560 1.808 2.154; N -0.297 -1.939 0.371; N -0.481 -2.981 0.643", "notes_on_the_results": {"doubts": ["Hartree–Fock's electronic state is only partly like DFT's, so the sum on its levels is rougher than usual.", "In ωB97M-V, Co(CO)2(NO)(N2) is a mixture of spins (⟨S²⟩ is 1.02, against 0.00 for a pure singlet), and no energy is corrected for that.", "In ωB97M-V, Co(CO)2(NO)(N2)⁺ at the neutral's structure is a mixture of spins (⟨S²⟩ is 1.40, against 0.75 for a pure doublet), and no energy is corrected for that."]}, "run_times": ["ωB97X-D3(BJ) relaxations of a neutral species, with its vibrations, and its single points in four functionals and with spin–orbit coupling, and its ions at that structure, its Hartree–Fock orbitals and its dipole in small fields, in PySCF (9 atoms): 2,056 s on 8 vCPUs (AMD EPYC).", "ωB97X-D3(BJ) single points of a neutral and its cation, with the neutral's Hartree–Fock orbitals and G0W0 levels, in PySCF (9 atoms): 373 s on 8 vCPUs (AMD EPYC)."]}